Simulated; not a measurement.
{"formula": "PtAu", "space_group": "R-3m", "property": "Mössbauer parameters", "of": {"nucleus": "197Au"}, "method": {"name": "r²SCAN", "program": "dft", "known_error": "Those of linear gold(I) were 11 to 38% too small, and those of square-planar gold(III) up to 1.9 mm/s off, most of all where the measured one is near zero."}, "notes": ["Spin–orbit coupling is left out, which can move the gradients at and beside Pt and Au. In our tests it moved some heavy elements' by next to nothing, and Bi's in Bi₂Se₃ by over half."], "caution": "The crystal's structure or ground state is in some doubt; see the notes after the results.", "structure": {"cell": {"a": 2.823, "c": 14.176}, "sites": [["Pt", "3a", 0, 0, 0], ["Au", "3b", 0, 0, 0.5]], "relaxed_in": "r²SCAN", "starting_structure": "a calculated one from the Materials Project"}, "values": {"sites": {"Au": {"isomer_shift_mm_per_s": null, "quadrupole_splitting_mm_per_s": -0.31, "Vzz_1e21_V_per_m2": -2.97, "asymmetry": 0, "Vzz_axis": "along c"}}}, "ground_state": {"method": "r²SCAN", "program": "dft", "energy_above_hull_meV_per_atom": 24, "magnetic_order": "none"}, "notes_on_the_results": {"notes": ["The parameters are for atoms at rest. Velocities are for the γ ray of 77.3 keV. The splitting has the sign of eQVzz, for the ground level's tabulated quadrupole moment Q of +547 mb (Stone, IAEA, INDC(NDS)-0833, 2021).", "At Au the isomer shift comes out as −0.98 mm/s.", "By Löwdin's projections in the DFT code, Au's d orbitals hold 9.73 electrons, and dxy + dx²−y² − (dxz + dyz)/2 − dz² is +0.02, with z along the axis of Vzz. These counts move charge from anions to cations, so they compare only between sites with like neighbours, and to about 0.03 electron. A positive imbalance makes Vzz more positive, but uneven p orbitals, which aren't counted, often outweigh it.", "The isomer shift is against a source in Pt, from the density at the nucleus by a straight line that is fitted to the measured shifts of 12 sites. It misses those by nearly a fifth of their range, so the shift isn't given as a value.", "The remaining notes are on the crystal's structure and ground state.", "Learned potentials relaxed some other structures of this formula and put them higher, and DFT didn't calculate them, so one may still be lower."]}, "run_times": {"this_property": ["r²SCAN single point with electric field gradients (2 atoms, 32,000 k-points): 38 s on 4 vCPUs (Intel Xeon).", "r²SCAN single point with electric field gradients on a coarser k-mesh as a check (2 atoms, 13,500 k-points): 34 s on 4 vCPUs (Intel Xeon).", "r²SCAN single point (2 atoms, 6,912 k-points): 12 s on 4 vCPUs (AMD EPYC).", "Together these used 5.6 vCPU-minutes."]}}